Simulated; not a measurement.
{"formula": "PbZrO3", "space_group": "Pnma", "property": "electric field gradients and quadrupole couplings", "method": {"name": "r²SCAN", "program": "dft", "known_error": "In our tests on 74 crystals, 83 quadrupole couplings of various elements lay typically 10% from the measured ones, and within 25% four times in five, though small ones can be far off."}, "notes": ["The gradients are for atoms at rest. Vzz is the tensor's principal value of largest size. A coupling is the size of eQVzz/h, for the isotope's tabulated quadrupole moment Q (Stone, IAEA, INDC(NDS)-0833, 2021). A site's number counts its element's sites in the structure's order.", "Spin–orbit coupling is left out, which can move the gradients at and beside Pb. In our tests it moved some heavy elements' by next to nothing, and Bi's in Bi₂Se₃ by over half.", "We haven't compared a gradient at Pb with measurement, so the known error doesn't cover it.", "The remaining notes are on the crystal's structure and ground state.", "The gap in r²SCAN is typically 20 to 30% too narrow, by our tests.", "With spin–orbit coupling a gap in r²SCAN is usually too narrow, so it needn't be nearer the real one than the gap without."], "caution": "Some of these results are doubtful; see the notes after them.", "structure": {"cell": {"a": 5.853, "b": 8.255, "c": 5.847}, "sites": [["Pb", "4c", 0.0132, 0.25, 0.4924], ["Zr", "4a", 0, 0, 0], ["O", "4c", 0.4916, 0.25, 0.5703], ["O", "8d", 0.2177, 0.5379, 0.7173]], "relaxed_in": "r²SCAN", "starting_structure": "a calculated one from the Materials Project"}, "values": {"sites": {"Pb": {"Vzz_1e21_V_per_m2": -11.3, "asymmetry": 0.81}, "Zr": {"Vzz_1e21_V_per_m2": 1.26, "asymmetry": 0.72, "isotope": "91Zr", "quadrupole_coupling_size_MHz": 5.35, "highest_NQR_line_MHz": 1.48}, "O1": {"Vzz_1e21_V_per_m2": -1.8, "asymmetry": 0.23, "Vzz_axis": "along b (towards a neighbouring Zr)", "isotope": "17O", "quadrupole_coupling_size_MHz": 1.11, "highest_NQR_line_MHz": 0.33}, "O2": {"Vzz_1e21_V_per_m2": -1.87, "asymmetry": 0.28, "Vzz_axis": "towards a neighbouring Zr", "isotope": "17O", "quadrupole_coupling_size_MHz": 1.16, "highest_NQR_line_MHz": 0.342}}}, "ground_state": {"method": "r²SCAN", "program": "dft", "energy_above_hull_meV_per_atom": 46, "magnetic_order": "none"}, "notes_on_the_results": {"notes": ["By Löwdin's projections, O1's p orbital along the axis of Vzz holds 1.68 electrons, and the two across it 1.66 each on average; O2's p orbital along the axis of Vzz holds 1.68 electrons, and the two across it 1.66 each on average. These counts move charge from anions to cations, so they compare only between sites with like neighbours, and to about 0.03 electron. In our tests an imbalance of under 0.2 electron followed the gradient poorly.", "Where the asymmetry is near 1, Vzz's sign and axis say little.", "The remaining notes are on the crystal's structure and ground state.", "Another structure of this formula, a measured one (COD 2003071) in space group Pbam, lies 12 meV per atom below the crystal."]}, "run_times": {"this_property": ["r²SCAN single point with electric field gradients (20 atoms, 150 k-points): 17 s on 4 vCPUs (AMD EPYC).", "r²SCAN single point (20 atoms, 150 k-points): 24 s on 4 vCPUs (AMD EPYC).", "Together these used 2.7 vCPU-minutes."]}}